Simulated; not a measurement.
{"material": "amorphous SiO₂/largely crystalline HfO₂ with an oxide layer of 75% Ac and 25% Lu", "family": "dipole layers between amorphous silica and largely crystalline hafnia", "design": {"dopant": "Ac", "codopant": "Lu", "share": 25}, "added_cations_1e14_per_cm2": {"Ac": 5.44, "Lu": 1.81}, "method": "Learned potentials made this structure. NEP89 quenched the two films, and PET-MAD relaxed them, and then, with every mass set to 25 u, melted the middle of the stack at 5000 K, held it at 3200 K for 4.5 ps, cooled it to 1400 K in 9 ps and then to 100 K, and relaxed it. r²SCAN at 500 eV (PAW, Γ point, dipole correction) then relaxed it for up to 12 steps, towards 0.12 eV/Å. Atoms tagged 0 stayed where the potentials put them, and those tagged 2 moved as one body. The undoped stacks' and crystalline oxides' values were calculated beforehand in the DFT code, with the same PAW files. A threshold shift is the vacuum step of a blank, which is the same stack with a layer of HfO₂, less this stack's.", "check_against_measurements": "This method missed its check: for six elements, differences between mean shifts were 0.32 V off, where 0.25 was allowed and predicting no change gives 0.44. That supports a large change's direction, and not its size. The other quantities are unchecked. No measured shift was compared for Ac. No measured shift was compared for Lu.", "limits": "There is no silicon channel, gate metal or fixed charge, and the layer was put at the interface by hand. The potentials have no explicit long-range electrostatics. PET-MAD's energies favour large dipoles more than r²SCAN's do, so it probably exaggerates differences between layers. The slab's free faces can set its gap. The melt's height is fixed by an assumed volume for each oxide, which the added thickness mostly repeats.", "note": "This is one small glass. Its step scatters from glass to glass by 0.6 to 1.2 V, depending on the layer, so only the mean of many is a prediction. A state's shares are as the DFT code divides it among the atoms, and another division would give other shares.", "zero_of_the_shifts": "The blank only adds HfO₂ to HfO₂, which should shift nothing, yet its vacuum step lies 0.26 ± 0.05 V from that of the stack with no layer, for an unknown cause. So the zero of these shifts is unsure by about that much, and those from the blank were mostly more negative than the measured ones.", "threshold_shift_of_all_cells_V": {"mean": -0.499, "standard_error": 0.071, "cells": 128, "mean_from_the_stack_with_no_layer": -0.234}, "r2SCAN": {"vacuum_step_hafnia_less_silica_eV": -1.657, "slab_gap_eV": 3.873, "highest_filled_state_shares": {"Si": 0.02, "O": 0.92, "Hf": 0.02, "Lu": 0.03, "Ac": 0.01}, "lowest_empty_state_shares": {"Si": 0.0, "O": 0.42, "Hf": 0.58, "Lu": 0.0, "Ac": 0.0}, "threshold_shift_V": -0.121, "largest_force_left_eV_per_angstrom": 0.119, "dopants": {"Ac": {"effective_coordination_number": 6.08, "oxygen_bond_angstrom": 2.577, "share_of_its_oxygens_on_Si": 0.43, "share_of_its_oxygens_on_Hf": 0.6}, "Lu": {"effective_coordination_number": 5.47, "oxygen_bond_angstrom": 2.184, "share_of_its_oxygens_on_Si": 0.83, "share_of_its_oxygens_on_Hf": 0.17}}, "Si_O_Si_bridges": 42, "oxygens_on_one_Si": 12, "O_O_bonds": 0}, "structure_from_the_learned_potentials": {"cell_angstrom": [10.5, 10.5, 30.0], "elements": "Si O O Si O O O O O O O O O O Si O O O O Si O Si O Si O O O Si O O Si O Si Si O O O O O Si O O Si Si Si Si Si O O O O O O Si Si O O O Si Si Si Si O O O O O O Si Si O O O O O Hf O O Hf Hf O O O Hf Hf O Hf O Hf O O Hf O O O O O O O O O O Hf Hf O Hf O Hf Hf Hf O O Hf O O O O O O O O Hf O O O O O O Hf O O Hf O Hf Hf O Hf O Hf Hf Hf O O O O O O O O Lu O O O O O Ac Lu O O Ac Ac Ac Ac Ac", "tags": "01100000110010110111111101010010011001101110101111100110110000110000011012222112121222122211122222122121112111112111221112112121122211112221212211111111111111111111", "positions_angstrom": [[5.218, 5.362, 8.211], [1.815, 8.005, 12.73], [7.692, 2.681, 10.873], [4.324, 3.213, 6.322], [1.137, 1.319, 6.138], [6.629, 0.207, 6.34], [0.399, 10.289, 8.292], [4.559, 6.758, 7.652], [3.179, 4.498, 11.083], [2.676, 0.527, 12.65], [2.836, 3.386, 5.68], [2.194, 7.564, 6.868], [0.867, 8.93, 10.417], [7.838, 1.337, 8.457], [1.611, 4.31, 11.416], [8.82, 5.556, 10.106], [4.456, 1.588, 6.45], [8.951, 8.406, 9.889], [4.089, 8.931, 13.44], [9.49, 0.092, 13.667], [5.32, 5.427, 9.862], [4.002, 10.203, 9.531], [2.863, 0.768, 9.697], [5.613, 4.135, 14.071], [0.028, 6.51, 5.719], [9.975, 9.21, 12.889], [10.154, 7.907, 7.873], [0.493, 8.36, 11.907], [5.563, 3.87, 5.446], [4.366, 4.037, 7.744], [1.578, 1.685, 12.96], [4.326, 9.26, 6.499], [7.028, 4.199, 6.148], [9.882, 4.677, 9.22], [10.147, 6.998, 11.71], [3.38, 8.829, 8.864], [7.637, 2.713, 6.356], [4.565, 9.91, 11.046], [6.604, 2.81, 13.916], [1.472, 2.885, 6.416], [4.073, 6.798, 11.867], [9.614, 3.091, 9.213], [4.154, 10.304, 12.558], [0.607, 7.782, 6.549], [3.336, 7.528, 13.124], [0.201, 0.11, 6.67], [8.749, 7.083, 10.828], [4.294, 3.84, 14.895], [8.797, 7.948, 19.037], [7.376, 7.782, 16.31], [5.292, 0.72, 13.232], [1.792, 2.91, 8.008], [9.182, 0.542, 6.359], [4.522, 5.365, 11.28], [8.582, 1.876, 9.801], [9.522, 5.233, 7.769], [5.434, 4.578, 12.44], [1.13, 4.871, 12.822], [10.381, 8.952, 9.105], [7.81, 1.194, 6.856], [5.103, 0.162, 6.892], [3.623, 8.076, 7.438], [0.774, 4.78, 10.09], [7.971, 0.602, 13.386], [5.194, 0.178, 8.5], [0.514, 9.245, 5.835], [6.644, 5.122, 7.443], [0.252, 3.848, 5.943], [9.777, 5.136, 6.182], [6.59, 1.141, 14.106], [1.458, 2.639, 11.566], [8.309, 4.967, 5.46], [0.073, 2.348, 20.735], [5.509, 8.596, 22.73], [5.511, 5.877, 22.545], [2.013, 7.132, 24.127], [2.012, 5.878, 22.545], [6.808, 3.678, 17.128], [8.793, 6.399, 20.329], [5.507, 1.876, 24.118], [6.958, 10.093, 20.738], [3.758, 0.583, 24.483], [3.89, 2.045, 21.157], [7.258, 9.714, 23.016], [0.26, 4.469, 23.033], [2.007, 3.352, 22.736], [3.405, 10.204, 18.836], [7.256, 3.024, 24.553], [9.006, 1.876, 24.121], [9.009, 3.355, 22.74], [1.839, 3.572, 16.764], [5.81, 5.451, 20.222], [9.723, 2.963, 17.585], [7.258, 8.278, 24.549], [2.003, 0.628, 22.532], [9.013, 5.883, 22.551], [9.006, 0.63, 22.532], [2.011, 8.598, 22.729], [0.265, 7.081, 20.541], [0.257, 3.023, 24.554], [5.508, 0.626, 22.531], [4.235, 6.806, 20.322], [3.759, 4.466, 23.025], [2.083, 2.479, 20.645], [6.928, 7.183, 20.811], [0.107, 8.745, 19.11], [3.761, 8.28, 24.548], [5.558, 8.576, 20.416], [8.11, 3.666, 18.638], [2.18, 6.441, 20.258], [6.623, 5.255, 14.651], [9.685, 4.93, 19.25], [5.51, 7.13, 24.128], [7.199, 5.677, 18.747], [2.549, 4.398, 20.397], [7.498, 4.6, 20.963], [7.256, 0.582, 24.488], [3.763, 5.835, 24.5], [5.086, 0.984, 18.74], [5.141, 8.859, 18.49], [1.756, 5.932, 18.393], [3.76, 9.715, 23.012], [7.687, 2.001, 19.749], [4.863, 5.729, 17.21], [7.26, 5.835, 24.506], [4.001, 9.759, 20.879], [9.01, 8.601, 22.738], [0.084, 9.868, 20.885], [9.331, 0.906, 20.439], [5.51, 3.351, 22.734], [0.267, 5.836, 24.508], [2.006, 1.876, 24.12], [8.981, 5.526, 16.618], [5.683, 1.587, 20.523], [6.855, 5.829, 16.66], [0.984, 5.932, 15.804], [0.261, 9.717, 23.014], [0.255, 0.582, 24.489], [9.012, 7.133, 24.134], [0.291, 4.801, 17.428], [7.259, 4.469, 23.03], [2.212, 1.382, 18.944], [3.757, 3.024, 24.549], [0.264, 8.279, 24.547], [2.823, 10.065, 16.972], [0.424, 8.438, 17.117], [5.425, 3.572, 19.665], [2.237, 8.452, 19.232], [0.039, 1.189, 13.127], [1.095, 1.691, 9.53], [9.66, 10.264, 15.244], [9.652, 0.09, 18.566], [7.58, 6.77, 11.854], [9.674, 0.843, 10.328], [1.878, 2.418, 14.337], [9.681, 7.542, 15.386], [2.195, 4.555, 14.682], [3.278, 6.603, 14.429], [6.508, 0.697, 15.636], [0.828, 1.196, 16.726], [7.245, 9.884, 17.464], [4.41, 3.296, 17.419], [2.954, 7.448, 16.845], [8.069, 4.42, 12.288]]}, "structure_after_r2SCAN": {"cell_angstrom": [10.5, 10.5, 30.0], "elements": "Si O O Si O O O O O O O O O O Si O O O O Si O Si O Si O O O Si O O Si O Si Si O O O O O Si O O Si Si Si Si Si O O O O O O Si Si O O O Si Si Si Si O O O O O O Si Si O O O O O Hf O O Hf Hf O O O Hf Hf O Hf O Hf O O Hf O O O O O O O O O O Hf Hf O Hf O Hf Hf Hf O O Hf O O O O O O O O Hf O O O O O O Hf O O Hf O Hf Hf O Hf O Hf Hf Hf O O O O O O O O Lu O O O O O Ac Lu O O Ac Ac Ac Ac Ac", "tags": "01100000110010110111111101010010011001101110101111100110110000110000011012222112121222122211122222122121112111112111221112112121122211112221212211111111111111111111", "positions_angstrom": [[5.218, 5.362, 8.211], [1.945, 8.072, 12.652], [7.729, 2.766, 10.875], [4.324, 3.213, 6.322], [1.137, 1.319, 6.138], [6.629, 0.207, 6.34], [0.399, 10.289, 8.292], [4.559, 6.758, 7.652], [3.142, 4.811, 11.359], [2.681, 0.575, 12.548], [2.836, 3.386, 5.68], [2.194, 7.564, 6.868], [0.948, 8.918, 10.337], [7.838, 1.337, 8.457], [1.583, 4.411, 11.373], [8.97, 5.656, 10.141], [4.456, 1.588, 6.45], [8.982, 8.47, 9.909], [4.17, 9.103, 13.432], [9.564, 0.33, 13.536], [5.287, 5.434, 9.822], [3.999, 10.207, 9.51], [2.862, 0.777, 9.648], [5.766, 4.328, 13.906], [0.028, 6.51, 5.719], [10.2, 9.495, 12.783], [10.154, 7.907, 7.873], [0.611, 8.482, 11.864], [5.563, 3.87, 5.446], [4.366, 4.037, 7.744], [1.701, 1.834, 12.84], [4.326, 9.26, 6.499], [7.028, 4.199, 6.148], [9.934, 4.727, 9.215], [10.16, 7.176, 11.829], [3.38, 8.829, 8.864], [7.637, 2.713, 6.356], [4.585, 9.948, 11.008], [6.723, 2.978, 13.74], [1.472, 2.885, 6.416], [4.288, 7.073, 11.685], [9.652, 3.143, 9.25], [4.204, 10.44, 12.492], [0.607, 7.782, 6.549], [3.52, 7.686, 12.976], [0.201, 0.11, 6.67], [8.791, 7.163, 10.875], [4.472, 4.089, 14.779], [9.124, 8.325, 18.649], [7.638, 7.996, 15.989], [5.335, 0.922, 13.058], [1.792, 2.91, 8.008], [9.182, 0.542, 6.359], [4.593, 5.542, 11.27], [8.574, 1.928, 9.808], [9.522, 5.233, 7.769], [5.529, 4.731, 12.328], [0.842, 4.806, 12.737], [10.381, 8.952, 9.105], [7.81, 1.194, 6.856], [5.103, 0.162, 6.892], [3.623, 8.076, 7.438], [0.889, 4.87, 9.972], [8.047, 0.77, 13.166], [5.194, 0.178, 8.5], [0.514, 9.245, 5.835], [6.644, 5.122, 7.443], [0.252, 3.848, 5.943], [9.777, 5.136, 6.182], [6.666, 1.323, 13.899], [1.607, 2.73, 11.423], [8.309, 4.967, 5.46], [0.486, 2.777, 20.408], [5.821, 9.024, 22.346], [5.822, 6.305, 22.162], [2.325, 7.559, 23.744], [2.324, 6.306, 22.162], [7.164, 3.932, 16.863], [9.079, 6.754, 19.956], [5.819, 2.304, 23.735], [7.248, 10.42, 20.406], [4.069, 1.011, 24.1], [4.244, 2.389, 20.818], [7.57, 10.141, 22.632], [0.572, 4.896, 22.65], [2.319, 3.779, 22.353], [3.741, 10.569, 18.501], [7.568, 3.451, 24.17], [9.318, 2.304, 23.738], [9.321, 3.782, 22.357], [2.07, 3.876, 16.462], [6.034, 5.84, 19.564], [10.027, 3.269, 17.36], [7.57, 8.705, 24.166], [2.315, 1.055, 22.149], [9.325, 6.31, 22.168], [9.318, 1.057, 22.149], [2.323, 9.026, 22.346], [0.566, 7.462, 20.196], [0.569, 3.45, 24.171], [5.82, 1.053, 22.148], [4.522, 7.233, 20.012], [4.071, 4.894, 22.642], [2.505, 2.922, 20.289], [7.178, 7.513, 20.298], [0.43, 9.094, 18.782], [4.073, 8.707, 24.165], [5.819, 8.918, 20.094], [8.416, 3.987, 18.414], [2.505, 6.848, 19.945], [6.83, 5.418, 14.433], [10.044, 5.259, 18.975], [5.822, 7.557, 23.745], [7.708, 6.014, 18.378], [3.137, 4.828, 20.154], [7.778, 5.014, 20.56], [7.568, 1.009, 24.105], [4.074, 6.262, 24.117], [5.442, 1.317, 18.404], [5.396, 9.214, 18.165], [2.058, 6.235, 18.123], [4.072, 10.142, 22.628], [8.063, 2.308, 19.518], [5.332, 5.965, 17.459], [7.572, 6.262, 24.122], [4.276, 10.166, 20.528], [9.322, 9.028, 22.354], [0.447, 10.257, 20.54], [9.768, 1.332, 20.08], [5.822, 3.778, 22.351], [0.579, 6.263, 24.125], [2.318, 2.304, 23.737], [9.267, 5.753, 16.25], [6.053, 1.921, 20.182], [7.208, 6.059, 16.389], [1.258, 6.246, 15.543], [0.573, 10.144, 22.63], [0.566, 1.009, 24.106], [9.324, 7.561, 23.75], [0.577, 5.109, 17.158], [7.571, 4.896, 22.647], [2.639, 1.84, 18.575], [4.069, 3.451, 24.166], [0.576, 8.707, 24.164], [3.093, 10.412, 16.667], [0.799, 8.769, 16.796], [5.878, 3.847, 19.339], [2.552, 8.806, 18.915], [0.125, 1.494, 13.135], [1.082, 1.684, 9.504], [9.65, 10.503, 15.114], [10.044, 0.456, 18.237], [7.612, 6.805, 11.85], [9.676, 0.887, 10.328], [2.167, 2.604, 14.132], [9.94, 7.827, 15.094], [2.364, 4.761, 14.46], [3.549, 6.668, 14.201], [6.582, 0.915, 15.428], [1.079, 1.498, 16.421], [7.592, 10.138, 17.175], [4.72, 3.455, 17.189], [3.153, 7.832, 16.551], [8.38, 4.457, 12.362]]}, "run_times": ["melt and quench of 2 cells with the learned potential PET-MAD, 64 runs (164 atoms): 3,224 to 7,169 s each on 4 vCPUs (AMD EPYC, Intel Xeon).", "r²SCAN relaxation, 128 runs (164 atoms): 343 to 2,541 s each on 16 vCPUs (AMD EPYC, Intel Xeon).", "HSE06 single point, 4 runs (164 atoms): 760 to 2,092 s each on 16 vCPUs (AMD EPYC, Intel Xeon)."]}